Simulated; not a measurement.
{"formula": "AgIn2SbTe2", "space_group": "Cmc2_1", "property": "Bader charges", "method": {"name": "r²SCAN+rVV10, with Bader's analysis of the density", "program": "our DFT code", "known_error": "In our tests on over 100 crystals, our DFT code's and VASP's mean charges of an element differed by 0.01 e in the median, and by about 0.3 e at most, in perchlorates, where our DFT code's match a calculation with all the electrons."}, "notes": ["A Bader charge is not an oxidation state: in a salt it's usually smaller, and in an alloy it also counts how the atoms share the space.", "Our own script averages the atoms' charges, and gives any maximum of the density on a bond between two like atoms of a non-metal or metalloid to those atoms.", "The values leave out spin–orbit coupling.", "The remaining notes are on the crystal's structure and ground state.", "r²SCAN+rVV10 puts Cu's and Ag's filled d levels too high, so such a compound's gap is typically 0.6 to 1.1 eV too narrow, and can close."], "structure": {"cell": {"a": 13.727, "b": 7.895, "c": 7.571}, "sites": [["Ag", "4a", 0, 0.1789, 0], ["In", "8b", 0.154, 0.3202, 0.4859], ["Sb", "4a", 0, 0.1376, 0.3532], ["Te", "8b", 0.168, 0.3369, 0.8666]], "relaxed_in": "r²SCAN+rVV10", "starting_structure": "a calculated one from the Alexandria database"}, "values": {"mean_charges_e": {"Ag": 0.01, "In": 0.69, "Sb": -0.23, "Te": -0.59}, "mean_basin_volumes_Å3": {"Ag": 26.5, "In": 26.6, "Sb": 38.2, "Te": 43.6}}, "ground_state": {"method": "r²SCAN+rVV10", "program": "our DFT code", "energy_above_hull_meV_per_atom": 85, "magnetic_order": "none"}, "run_times": {"this_property": ["Our DFT code, r²SCAN+rVV10 single point with Bader charges (12 atoms, 96 k-points): 53 s on 4 vCPUs (AMD EPYC)."]}}